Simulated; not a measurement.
{"property": "migration barrier of a dopant or an impurity", "host": "Ti", "host_structure": "hcp", "guest": "F", "defect": "interstitial F", "definition": "The highest point of the lowest path that was found on which the guest can travel without end in at least one direction, counted from the defect's lowest form (a form is a relaxed local minimum). As for diffusion in equilibrium, the path needn't pass through that form, though a guest that starts there has to get out of it first. The guest may take a host atom's site while that atom stays beside it (within 3.3 Å for the lowest form, unless the path has a lower one, and about 4.7 Å on the way). It leaves out the energy to form the defect, and any trapping at others.", "method": "Plane-wave PAW DFT in our DFT code, on the host's r²SCAN lattice, with the supercell fixed and all atoms free. Forms were relaxed from many starts and joined by climbing-image elastic bands, in r²SCAN at 420 eV, in 96 sites with 2×2×2 k-points. In all it took 16 relaxations and 10 bands in r²SCAN. r²SCAN's barrier is from single points on the deciding structures, at 520 eV with 4×4×3 k-points. It has no spin polarisation. There is no zero-point, thermal, spin–orbit or added dispersion term.", "known_errors": "r²SCAN missed 13 measured barriers of H, C, N and O in elemental metals by 0.18 eV on average (at worst 0.60 too high). No compound was checked. The search can miss a lower form or path. A second one, with other random starts and twice the effort, moved 3 of 97 barriers by over 0.1 eV. VASP, on the same structures, came within 0.02 eV of 18 r²SCAN barriers of closed-shell defects in hosts with a gap, on average, and 0.11 at worst.", "migration_barrier_eV": {"r2SCAN": 1.51}, "r2SCAN_barrier_is_for_travel": "in all three dimensions", "directions": {"about": "These are r²SCAN's as relaxed, and those by extent count from form A. Directions and planes are in the conventional cell, and stand for their equivalents, which together may span more dimensions than one path does. All but the lowest had a lighter search, and so are upper bounds.", "r2SCAN_barriers_by_extent_of_travel_eV": {"in all three dimensions": 1.45}}, "path": {"about": "Structures and energies here are r²SCAN's as relaxed, before the final single points, and energies count from form A. A letter stands for all of a form's copies by symmetry, and a hop may be taken either way. Up to five of the lowest forms are listed, with those on the path. Other atoms than those named may lie well off their sites.", "forms": {"A": {"r2SCAN_energy_eV": 0.0, "is": "F between the sites. Nearest to the guest are 6 Ti at 2.15 to 2.16 Å."}, "B": {"r2SCAN_energy_eV": 0.74, "is": "F between the sites. Nearest to the guest are 3 Ti at 1.98 Å and 2 Ti at 2.28 to 2.29 Å."}}, "hops": [{"hop": 1, "between": ["A", "B"], "largest_moves": "F by 2.0 Å", "r2SCAN_energies_along_it_eV": [0.0, 0.64, 1.45, 1.13, 0.84, 0.75], "is_the_highest": true}], "a_sequence_of_hops_that_repeats": [1, 1], "at_the_highest_saddle": "Nearest to the guest are 3 Ti at 1.98 Å."}, "r2SCAN_as_relaxed_by_sites_in_the_supercell_eV": {"96": 1.45}, "structures": {"about": "The cells are the host's r²SCAN ones. The atoms are those within 4.5 Å of the guest, in Å from it, as r²SCAN relaxed them. The saddle needn't lie beside the lowest form.", "space_group": "P6_3/mmc (194)", "conventional_cell_ang": [[2.935, 0.0, 0.0], [-1.468, 2.542, 0.0], [0.0, 0.0, 4.639]], "supercell_ang": [[11.742, 0.0, 0.0], [-5.871, 10.168, 0.0], [0.0, 0.0, 13.918]], "lowest_form": ["F 0.00 0.00 0.00", "Ti 0.00 -1.75 1.24", "Ti -1.52 0.88 1.24", "Ti 1.52 -0.87 -1.25", "Ti 1.52 0.88 1.24", "Ti -1.52 -0.88 -1.24", "Ti 0.00 1.76 -1.25", "Ti -2.95 -1.70 1.18", "Ti 2.95 -1.70 1.17", "Ti 0.00 -3.41 -1.18", "Ti 0.00 3.41 1.18", "Ti 2.95 1.71 -1.18", "Ti -2.95 1.71 -1.18", "Ti 1.48 -0.85 3.47", "Ti -1.48 -0.85 3.47", "Ti -1.48 0.85 -3.47", "Ti 0.00 1.71 3.47", "Ti 0.00 -1.71 -3.47", "Ti 1.48 0.86 -3.47"], "highest_saddle": ["F 0.00 0.00 0.00", "Ti 0.76 -0.44 -1.77", "Ti 0.68 1.63 0.90", "Ti -1.07 -1.40 0.91", "Ti 2.05 -1.19 0.76", "Ti -2.41 1.39 0.80", "Ti -2.43 -0.31 -1.63", "Ti -0.95 2.27 -1.63", "Ti 0.59 -0.34 3.18", "Ti -0.90 -2.95 -1.56", "Ti 2.10 2.26 -1.56", "Ti 0.57 -3.72 0.78", "Ti 3.51 1.37 0.78", "Ti 2.09 -2.88 -1.59", "Ti 3.54 -0.37 -1.59", "Ti -0.88 2.21 3.12", "Ti -2.35 -0.34 3.12", "Ti -3.82 -1.17 0.76", "Ti -0.90 3.89 0.76", "Ti -0.89 -1.20 -3.84", "Ti 0.60 1.38 -3.84", "Ti 2.11 2.21 3.17", "Ti -0.86 -2.93 3.17"]}, "warnings_in_any_run_including_those_set_aside": {"cutoff_below_recommended": "The cutoff of 420 eV is below the recommended 500 eV.", "neb_end_point": "The last end point is at least 0.720 eV higher than another geometry on the same side of the energy maximum, so the barrier from this end point is underestimated."}, "run_times": ["a stretch of the search, which is many r²SCAN relaxations and elastic bands, in our DFT code, 2 runs (97 atoms): 6,248 to 6,260 s each on 16 vCPUs (AMD EPYC).", "r²SCAN single point, at the higher cutoff and on the finer mesh, in our DFT code, 2 runs (97 atoms): 348 to 406 s each on 16 vCPUs (AMD EPYC)."]}